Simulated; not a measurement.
{"formula": "NiTeS", "space_group": "P3m1", "property": "optical response and colour of a metal", "method": {"name": "r²SCAN+rVV10", "program": "dft", "known_error": "In our tests on 21 metals, its reflectance near 633 nm missed the measured one by 4 percentage points in the median, but by 19 to 28 in copper, TiN and AuAl₂, and in an earlier test by 38 in VN."}, "notes": ["The spectrum is that of independent particles, without local fields or spin–orbit coupling. The free electrons' damping isn't calculated, but taken as 0.1 eV. The transitions between bands are smeared by 0.1 eV, and their lifetimes, which would smooth peaks and dips, are left out.", "A reflectance is a flat surface's at normal incidence, and the colour is that of its mirror reflection in daylight. They and ε are means over polarisations. The film is free-standing and has that mean ε, and the sunlight is AM1.5G. The sphere is far smaller than the wavelength, and a value for a range is a mean over photon energy.", "Local fields would change ε most for light polarised perpendicular to its layers.", "The lowest plasmon is taken as the first energy at which ε₁ rises through zero with an ε₂ under 2, or under 5 if that zero is sharp. The strongest peak of energy loss can lie far higher. Over 8 eV ε₁ often grazes zero, so the plasmon can be many eV wide, and another zero could have counted. Its energy hasn't been tested against measurement."], "structure": {"cell": {"a": 3.608, "c": 4.936}, "sites": [["Ni", "1a", 0, 0, 0], ["Te", "1b", "1/3", "2/3", 0.2869], ["S", "1c", "2/3", "1/3", 0.7875]], "relaxed_in": "r²SCAN+rVV10", "starting_structure": "a calculated one from the Alexandria database"}, "values": {"unscreened_plasma_energy_of_free_electrons_eV": 4.35, "least_unscreened_plasma_energy_over_polarisations_eV": 4.26, "polarisation_of_plasmon_and_onset": "none, as they are those of the mean ε", "lowest_plasmon_eV": 20.41, "interband_onset_eV": null, "reflectance_percent": {"450 nm": 60, "550 nm": 68, "633 nm": 67, "650 nm": 66}, "permittivity_at_633_nm": {"ε1": -9.6, "ε2": 29}, "interband_ε2": {"0.5 eV": 39, "0.75 eV": 46, "1 eV": 36, "1.25 eV": 31, "1.5 eV": 35, "2 eV": 28, "3 eV": 8.2, "5 eV": 4.7}, "plasmonic_quality_−ε1/ε2_at_633_nm": 0.33, "colour_CIELAB": {"L*": 86, "a*": -3, "b*": 6, "C*": 7}, "sunlight_absorbed_by_an_opaque_piece_percent": 37, "daylight_through_a_10_nm_film_percent": 20, "width_of_hyperbolic_range_eV": 0.0, "absorption_of_a_small_sphere_in_water_um2_per_um3": {"400 to 700 nm": 18, "700 to 1350 nm": 4.1}, "mean_interband_ε2_from_800_to_2500_nm": 38}, "ground_state": {"method": "r²SCAN+rVV10", "program": "dft", "energy_above_hull_meV_per_atom": 80, "magnetic_order": "none"}, "notes_on_the_results": {"notes": ["The free electrons' plasma energy is 4.35 eV (4.4 across c and 4.3 along c). The mean ε₁ first rises through zero at 1.15 eV, but with an ε₂ of 33 that is too damped to count as a plasmon. The lowest zero that is sharp, or has little loss, is the plasmon at 20.41 eV.", "Up to 8 eV, the mean ε₂ of the transitions between bands has local peaks of 49 at 0.7 eV and 5.2 at 7.5 eV. It is already over 1 at 0.3 eV, the lowest energy that is looked at, so no onset is given. A clear window, in which it stays under 1 just above the plasmon, is looked for only where the plasmon lies under 5 eV.", "At 633 nm, depending on the polarisation, it reflects 69% across c and 61% along c, a contrast of 8 points.", "Between 0.5 and 5 eV, a small sphere of it in water absorbs with its most prominent peak at 4.16 eV, where its cross-section for each volume is 66 μm² per μm³ and ε is −1.2 + 5.4i for the polarisation that absorbs most. By 5 eV that cross-section has risen further, to 100. The sphere's plasmon needs ε₁ near −3.5 and a small ε₂.", "From 5.31 eV to 6.38 eV, ε₁ is negative for one polarisation and positive for another, and that is the widest of several such stretches. But to count as hyperbolic it has to be larger in size than ε₂ in both, and no such range is 0.05 eV wide. Within that stretch it comes nearest at 5.64 eV, where ε is 1.9 + 3.8i across c and −1.9 + 3.5i along c."]}, "run_times": {"this_property": ["r²SCAN+rVV10 single point with independent-particle optics (3 atoms, 1,152 k-points, 43 bands, k·p interpolation between the k-points): 62 s on 4 vCPUs (Intel Xeon)."]}}